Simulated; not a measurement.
{"material": "amorphous Si₉₃Ba₇ oxynitride with 77% N", "nominal_atomic_percent": {"Ba": 2.92, "N": 44.83, "O": 13.39, "Si": 38.86}, "how_its_cells_were_made": "The learned potential PET-MAD-S 1.6 cooled 6 melts of about 100 atoms (starting temperature 3700 to 4400 K) at 82 to 96 K/ps, with its pressure corrected to DFT's, to 45% of their starting temperature, and then to 300 K in a few ps. VASP, in r²SCAN+rVV10 without spin, then relaxed each glass's atoms and volume at 0 K. Springs kept the hot anions from pairing. So fast a quench leaves more disorder than a real glass has, and the composition may really crystallise or unmix.", "cell": "Number 4 of 6. One cell's values scatter about the glass's.", "atoms_in_the_cell": {"Ba": 3, "N": 44, "O": 13, "Si": 38}, "structure": {"method": "A learned potential's quench, last relaxed in r²SCAN+rVV10 by our DFT code.", "cubic_cell_side_angstrom": 10.593, "positions_angstrom": {"Ba": [[8.42, 4.83, 2.44], [7.39, 7.17, 9.73], [5.64, 10.12, 8.05]], "N": [[4.02, 10.51, 3.2], [1.57, 4.22, 1.55], [7.14, 9.9, 3.11], [9.24, 0.75, 1.25], [3.24, 2.56, 3.01], [5.3, 2.3, 4.34], [2.56, 2.84, 9.83], [8.08, 8.81, 5.44], [3.27, 6.05, 8.46], [6.03, 5.02, 8.29], [5.82, 3.58, 1.7], [0.64, 7.07, 1.6], [2.49, 9.13, 1.48], [6.51, 0.87, 1.01], [4.04, 0.76, 0.92], [9.67, 7.07, 4.84], [10.22, 8.89, 0.33], [1.69, 5.99, 4.59], [5.32, 9.41, 5.39], [10.44, 2.33, 6.14], [8.12, 10.24, 9.51], [0.85, 6.82, 7.23], [5.26, 2.31, 9.57], [4.28, 4.97, 3.6], [3.99, 3.66, 7.54], [4.38, 5.94, 5.84], [8.12, 7.47, 1.67], [10.39, 2.91, 10.43], [9.79, 9.16, 3.01], [1.4, 1.3, 1.59], [6.64, 3.08, 6.85], [5.44, 8.71, 1.54], [4.11, 7.63, 3.46], [1.75, 9.74, 7.36], [1.88, 8.08, 9.5], [6.68, 6.93, 3.94], [2.33, 1.0, 5.07], [3.28, 6.7, 0.74], [0.45, 0.37, 9.58], [7.77, 2.52, 10.29], [0.46, 2.81, 3.78], [1.17, 5.41, 10.03], [1.19, 4.16, 7.8], [8.91, 4.08, 8.1]], "O": [[2.54, 3.6, 5.43], [8.09, 3.01, 4.62], [1.96, 1.73, 7.52], [2.6, 8.97, 5.0], [10.02, 8.75, 8.29], [0.15, 9.74, 5.39], [8.58, 5.06, 10.57], [4.83, 8.05, 9.34], [9.17, 0.87, 3.99], [7.59, 5.92, 6.32], [10.08, 4.86, 5.88], [3.29, 0.4, 9.11], [7.1, 0.73, 5.65]], "Si": [[1.25, 8.37, 0.5], [3.76, 1.65, 10.11], [4.07, 9.08, 4.36], [7.95, 7.08, 5.21], [4.75, 3.47, 2.99], [1.7, 5.87, 1.05], [9.73, 9.76, 9.53], [6.23, 2.52, 0.48], [5.49, 3.3, 8.19], [9.68, 8.78, 4.68], [1.77, 0.41, 8.47], [0.99, 8.33, 8.01], [8.92, 3.68, 9.84], [8.85, 10.54, 2.71], [2.49, 3.14, 8.11], [0.4, 6.2, 5.57], [1.56, 5.74, 8.39], [7.94, 0.83, 0.1], [4.45, 5.38, 7.44], [3.79, 1.41, 4.14], [10.27, 3.79, 7.07], [1.63, 2.82, 2.5], [1.39, 2.47, 5.25], [1.71, 10.09, 5.69], [0.1, 1.29, 0.45], [9.61, 2.29, 4.61], [5.02, 6.38, 4.25], [3.47, 7.28, 9.63], [6.85, 8.19, 2.53], [9.73, 8.01, 1.72], [6.84, 9.88, 4.89], [3.02, 5.1, 4.87], [6.71, 2.28, 5.33], [3.83, 7.96, 1.8], [5.36, 10.48, 1.74], [2.73, 0.18, 1.8], [7.43, 4.59, 7.3], [1.26, 3.78, 10.49]]}}, "density": {"method": "The volume that VASP's r²SCAN+rVV10 gave after the learned potential's quench.", "known_error": "It was 4% from the measured density (root mean square) in 45 oxide glasses and dense films.", "g_per_cm3": 3.22}, "thermal_conductivity": {"method": "Calculated by the harmonic theory of Allen and Feldman, in r²SCAN+rVV10 without spin, by our plane-wave PAW DFT code. That relaxed the cell's atoms again at its volume, to 0.003 eV/Å, and found its force constants by perturbation theory, at 500 eV and Γ. They were interpolated to 4×4×4 wavevectors, with the long-ranged forces of the Born charges. A mode's diffusivity sums its couplings to the others by the heat flux, and we gave that sum's delta function a Gaussian's standard deviation of 1.8 meV, which is four spacings of the lower half of the modes. The modes have Bose–Einstein statistics, and the structure is frozen at every temperature. Anharmonicity, the long free paths of sound waves, any electrons' heat and a film's interfaces are left out.", "known_error": "It usually reads low, and it failed its check on films. For about 55 bulk oxide glasses at room temperature, it gave a median 0.8 of the measured value, and 0.65 to 1.1 for eight in ten. About a quarter of those were measured as diffusivities, which we multiplied by our own heat capacities. For 19 oxide and nitride films the median was 0.8 too, but that range was 0.5 to 1.6, and it predicted the changes between one laboratory's films no better than assuming none. In–Zn and In–Ga–Zn oxides read 0.45 to 0.75, and no oxide of Hf or Zr could be checked. Other temperatures are nearly unchecked, and the cold values can be much lower still, as Si₃N₄'s was at 100 K.", "at_300_k_w_per_m_k": 1.14, "along_x_y_and_z_at_300_k_w_per_m_k": [1.3, 1.12, 1.02], "by_temperature_w_per_m_k": {"100 K": 0.413, "150 K": 0.673, "200 K": 0.875, "250 K": 1.03, "300 K": 1.14, "400 K": 1.3, "500 K": 1.4, "600 K": 1.46}}, "dielectric_response": {"method": "Perturbation theory in r²SCAN+rVV10 by our DFT code, on a shifted 2×2×2 mesh, with the ions' part from the harmonic modes at Γ. One soft mode can dominate that part in a cell.", "known_error": "These weren't themselves checked against measurements. In 356 oxide cells both constants were a median 2% above those of a method in VASP, whose static constant erred by about 25% against measured oxides. That one was 1.6 to 1.8 times too high for five of nine films with much La or Zr, and only 0.4 to 0.6 of the four highest measured constants, those of Nb₂O₅, SrTa₂O₆, LaLuO₃ and a bismuth borate.", "electronic_dielectric_constant": 3.68, "static_dielectric_constant": 8.52, "mean_born_charges_e": {"Ba": 2.75, "N": -2.37, "O": -2.03, "Si": 3.23}}, "run_times": ["r²SCAN+rVV10 relaxation, perturbation theory with a field and Allen–Feldman sums in our DFT code (98 atoms): 285 s on 16 vCPUs (AMD EPYC)."]}